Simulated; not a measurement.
{"formula": "YCoNiGe2", "space_group": "I-4m2", "property": "relaxed structure and formation energy", "method": {"name": "r²SCAN", "program": "dft", "known_error": "On magnetic metals in our tests, it missed measured formation enthalpies by 0.08 eV per atom and volumes by 2% on average. Its competing phases and elements may have used any of our builds. Put on one zero, their energies agreed within 0.13 meV per atom in nine of ten, but about one magnetic run in fifty ended in another state."}, "notes": ["A learned potential took the relaxation's first steps, and DFT finished it. No distortion of lower symmetry was looked for, except any that an order of spins or orbitals brings, so the crystal may be unstable against one.", "The hull is built from a list of measured and predicted phases of these elements, in the same method. Most of those were relaxed by a learned potential and then loosely by DFT, which in a few left the potential's cell as it was.", "In our tests the cohesive energies of 22 transition metals missed by 0.4 eV per atom on average, and a compound carries its elements' errors in proportion.", "The states at the Fermi level are averaged over about 0.1 eV.", "Our list of phases has no other structure of this formula, so none was compared.", "r²SCAN puts the magnetic metals Cr, Fe and Co too low in energy beside many of their compounds, so one that has been made can seem unstable, most of all where that element is among its competing phases. In our tests, the formation energies of CoSb, Co₂P, Zr₂Co, HfCo₂, FeGe, FeSi and Cr₃Si lay about 0.1 to 0.2 eV per atom above measured ones, but those of Pt's alloys with Cr or Fe (CrPt₃, FePt, FePt₃ and Fe₃Pt) lay about as far below.", "r²SCAN can give a metal moments that are too large, or that the real one lacks, and can choose the wrong order."], "structure": {"cell": {"a": 4.022, "c": 9.838}, "sites": [["Y", "2a", 0, 0, 0], ["Co", "2c", 0, 0.5, 0.25], ["Ni", "2d", 0, 0.5, 0.75], ["Ge", "4e", 0, 0, 0.3712]], "relaxed_in": "r²SCAN", "before_relaxation": {"source": "a calculated one from the Alexandria database", "space_group": "I-4m2", "cell": {"a": 4.019, "c": 10.02}, "sites": [["Y", "2a", 0, 0, 0], ["Co", "2c", 0, 0.5, 0.25], ["Ni", "2d", 0, 0.5, 0.75], ["Ge", "4e", 0, 0, 0.3726]]}}, "values": {"formation_energy_eV_per_atom": -0.655, "energy_above_hull_meV_per_atom": 0, "cohesive_energy_eV_per_atom": 4.91, "band_gap_eV": 0.0, "states_at_fermi_level_per_eV_per_atom": 0.4, "unenhanced_sommerfeld_coefficient_mJ_per_K2_per_mol_of_atoms": 0.94, "density_g_per_cm3": 7.34, "volume_Å3_per_atom": 15.92, "magnetic_order": "ferromagnetic", "kind_of_order_is_decided_in_this_method": true, "net_moment_μB_per_formula_unit": 1.45, "dimensions_of_bonding": 3, "is_polar": false, "nearest_neighbours_Å": {"Co–Ge": 2.34, "Ni–Ge": 2.34, "Y–Ge": 3.11}, "neighbours": {"Y": "8 Ge at 3.11 Å, 4 Co at 3.18 Å and 4 Ni at 3.18 Å [2 more Ge at 3.65 Å]", "Co": "4 Ge at 2.34 Å, 4 Ni at 2.84 Å and 4 Y at 3.18 Å", "Ni": "4 Ge at 2.34 Å, 4 Co at 2.84 Å and 4 Y at 3.18 Å", "Ge": "2 Co at 2.34 Å, 2 Ni at 2.34 Å, 1 Ge at 2.54 Å and 4 Y at 3.11 Å [1 more Y at 3.65 Å]"}, "lowest_mixture_of_other_formulas": [{"formula": "YCo2Ge2", "space_group": "I4/mmm", "share_of_atoms": 0.5, "formation_energy_eV_per_atom": -0.557, "structure_is_from": "the Materials Project"}, {"formula": "YNi2Ge2", "space_group": "I4/mmm", "share_of_atoms": 0.5, "formation_energy_eV_per_atom": -0.717, "structure_is_from": "the Materials Project"}], "energy_above_that_mixture_meV_per_atom": -18}, "notes_on_the_results": {"notes": ["The formation energy is relative to hcp Y (ferromagnetic in r²SCAN, unlike the real metal; the moments lower that metal by about 40 meV per Y atom), ferromagnetic fcc Co (lower in r²SCAN than its usual form), ferromagnetic fcc Ni and diamond Ge."]}, "run_times": {"relaxation_and_ground_state": ["The learned potential PET-OMat, first guess at the structure, which DFT may not use (5 atoms): 12 s on 4 vCPUs (AMD EPYC).", "r²SCAN single point, 7 runs: from 8 s (5 atoms, 128 k-points, spin-polarised) to 32 s (10 atoms, 288 k-points, spin-polarised, light settings) on 4 vCPUs (AMD EPYC), summing to 2.3 min.", "r²SCAN single point, 3 runs (spin-polarised): from 17 s (10 atoms, 288 k-points, light settings) to 26 s (10 atoms, 576 k-points) on 16 vCPUs (AMD EPYC), summing to 63 s.", "r²SCAN relaxation (5 atoms, 512 k-points, spin-polarised, 6 steps): 26 s on 4 vCPUs (AMD EPYC).", "r²SCAN relaxation (10 atoms, 240 k-points, spin-polarised, 5 steps): 22 s on 16 vCPUs (AMD EPYC).", "r²SCAN single point with band energies (5 atoms, 1,152 k-points, bands at 284 k-points, spin-polarised): 16 s on 16 vCPUs (AMD EPYC).", "Together these used 39 vCPU-minutes."]}}